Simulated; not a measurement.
{"formula": "YNi6Ga6", "space_group": "Immm", "property": "electric field gradients and quadrupole couplings", "method": {"name": "r²SCAN", "program": "our DFT code", "known_error": "In our tests on 74 crystals, none a known magnet or with a U, 83 quadrupole couplings lay typically 10% from the measured ones, but small ones can be far off, and in four salts with nearly degenerate d orbitals Fe's Mössbauer splittings were mostly 1.6 to 3 times too large."}, "notes": ["The gradients are for atoms at rest. Vzz is the tensor's principal value of largest size. A coupling is the size of eQVzz/h, for the isotope's tabulated quadrupole moment Q (Stone, IAEA, INDC(NDS)-0833, 2021). A site's number counts its element's sites in the structure's order.", "The gradients are those of the magnetic state, whose order, uneven filling of the orbitals or slight distortion can give a site a gradient or an asymmetry that the structure's symmetry forbids. Where it makes a site's atoms differ, the largest is given. An NQR line leaves out the hyperfine field of that order, which would split it."], "caution": "Some of these results are doubtful; see the notes after them.", "structure": {"cell": {"a": 4.968, "b": 8.181, "c": 8.576}, "sites": [["Y", "2a", 0, 0, 0], ["Ni", "4h", 0, 0.2625, 0.5], ["Ni", "8k", 0.25, 0.25, 0.25], ["Ga", "4g", 0, 0.3436, 0], ["Ga", "4i", 0, 0, 0.3462], ["Ga", "4j", 0.5, 0, 0.1883]], "relaxed_in": "r²SCAN", "starting_structure": "a calculated one from the Open Quantum Materials Database"}, "values": {"sites": {"Y": {"Vzz_1e21_V_per_m2": -4.5, "asymmetry": 0.06}, "Ni1": {"Vzz_1e21_V_per_m2": -1.56, "asymmetry": 0.81, "isotope": "61Ni", "quadrupole_coupling_size_MHz": 6.13, "highest_NQR_line_MHz": 3.38}, "Ni2": {"Vzz_1e21_V_per_m2": 1.23, "asymmetry": 0.91, "isotope": "61Ni", "quadrupole_coupling_size_MHz": 4.8, "highest_NQR_line_MHz": 2.72}, "Ga1": {"Vzz_1e21_V_per_m2": -4.4, "asymmetry": 0.43, "Vzz_axis": "along b (along its bonds to Ga and Y)", "isotope": "69Ga", "quadrupole_coupling_size_MHz": 18.2, "highest_NQR_line_MHz": 9.38}, "Ga2": {"Vzz_1e21_V_per_m2": -8.84, "asymmetry": 0.93, "Vzz_axis": "along b", "isotope": "69Ga", "quadrupole_coupling_size_MHz": 36.6, "highest_NQR_line_MHz": 20.7}, "Ga3": {"Vzz_1e21_V_per_m2": -9.65, "asymmetry": 0.8, "Vzz_axis": "along b", "isotope": "69Ga", "quadrupole_coupling_size_MHz": 39.9, "highest_NQR_line_MHz": 22.0}}}, "ground_state": {"method": "r²SCAN", "program": "our DFT code", "energy_above_hull_meV_per_atom": 8, "magnetic_order": "ferromagnetic", "kind_of_order_is_decided_in_this_method": false}, "notes_on_the_results": {"notes": ["By Löwdin's projections, Ga1's p orbital along the axis of Vzz holds 0.83 electrons, and the two across it 0.76 each on average; Ga2's p orbital along the axis of Vzz holds 0.95 electrons, and the two across it 0.70 each on average; Ga3's p orbital along the axis of Vzz holds 0.97 electrons, and the two across it 0.74 each on average. These counts move charge from anions to cations, so they compare only between sites with like neighbours, and to about 0.03 electron. In our tests such counts followed large changes of a gradient, but not always those of about 10%.", "The gradient at Ni1 and Ni2 is less sure than the known error says. In our repeats of gradients over 0.3 × 10²¹ V/m² that passed our other checks, our DFT code's and VASP's sizes differed by over a quarter at 17 of 48 sites of Ni and 12 of 44 of Ir, against 4% of all others.", "At Y, Ni1 and Ni2, a coarser mesh of k-points may change the gradient by up to a quarter, or by 0.04 × 10²¹ V/m² where it is small.", "Where the asymmetry is near 1, Vzz's sign and axis say little.", "The remaining notes are on the crystal's structure and ground state.", "The magnetic order is undecided, since the lowest states are too close to rank with confidence. DFT often gives a metal weak moments that the real one lacks, so this one's may not be real."]}, "run_times": {"this_property": ["Our DFT code, r²SCAN single point with electric field gradients, 2 runs (13 atoms, spin-polarised): 1.7 min (540 k-points) and 2.3 min (1,215 k-points) on 16 vCPUs (AMD EPYC).", "Our DFT code, r²SCAN single point (13 atoms, 540 k-points, spin-polarised): 1.9 min on 16 vCPUs (AMD EPYC).", "Together these used 94 vCPU-minutes."]}}